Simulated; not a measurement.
{"formula": "Mg3Ir2In2", "space_group": "R-3m", "property": "Mössbauer parameters", "of": {"nucleus": "193Ir"}, "method": {"name": "r²SCAN", "program": "dft", "known_error": "These runs use's own PAW data, which differ from the ground state's."}, "notes": ["Spin–orbit coupling is left out, which can move the gradients at and beside Ir and In. In our tests it moved some heavy elements' by next to nothing, and Bi's in Bi₂Se₃ by over half.", "The line was fitted to shifts from −2.26 to +0.26 mm/s, so one outside that range may be further off."], "structure": {"cell": {"a": 4.606, "c": 21.385}, "sites": [["Mg", "3a", 0, 0, 0], ["Mg", "6c", 0, 0, 0.1359], ["Ir", "6c", 0, 0, 0.261], ["In", "6c", 0, 0, 0.3971]], "relaxed_in": "r²SCAN", "starting_structure": "a calculated one from the Alexandria database"}, "values": {"sites": {"Ir": {"isomer_shift_mm_per_s": 0.36, "quadrupole_splitting_mm_per_s": 1.24, "Vzz_1e21_V_per_m2": 8.01, "asymmetry": 0, "Vzz_axis": "along c (along its bonds to In and Mg)"}}}, "ground_state": {"method": "r²SCAN", "program": "dft", "energy_above_hull_meV_per_atom": 19, "magnetic_order": "none"}, "notes_on_the_results": {"notes": ["The parameters are for atoms at rest. Velocities are for the γ ray of 73 keV. The splitting has the sign of eQVzz, for the ground level's tabulated quadrupole moment Q of +751 mb (Stone, IAEA, INDC(NDS)-0833, 2021).", "By Löwdin's projections in the DFT code, Ir's d orbitals hold 8.53 electrons, and dxy + dx²−y² − (dxz + dyz)/2 − dz² is −0.08, with z along the axis of Vzz. These counts move charge from anions to cations, so they compare only between sites with like neighbours, and to about 0.03 electron. A positive imbalance makes Vzz more positive, but uneven p orbitals, which aren't counted, often outweigh it.", "The isomer shift is against Ir metal, from the density at the nucleus by a straight line that is fitted to the measured shifts of 7 sites. So few sites make the known error itself unsure, and five of them are complex ions, which we calculated in salts of our own choice."]}, "run_times": {"this_property": ["r²SCAN single point with electric field gradients (7 atoms, 2,916 k-points): 86 s on 4 vCPUs (Intel Xeon).", "r²SCAN single point with electric field gradients on a coarser k-mesh as a check (7 atoms, 1,372 k-points): 39 s on 4 vCPUs (Intel Xeon).", "r²SCAN single point (7 atoms, 864 k-points): 19 s on 4 vCPUs (AMD EPYC).", "Together these used 9.6 vCPU-minutes."]}}